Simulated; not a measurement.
{"formula": "YRhSn", "space_group": "P-62m", "property": "orbital make-up of the electronic states", "method": {"name": "r²SCAN, with Löwdin's projections of the states", "program": "our DFT code", "known_error": "In our tests on 61 crystals, our DFT code and VASP agreed within 0.05 eV on a centre and 1 point on a share nine times in ten, but another choice of orbitals often changes a share by 10 to 60% of itself, and typically moves a centre by 0.1 eV, or by 0.3 for an early metal's d and 0.7 for a metal's p."}, "notes": ["Our DFT code projects the states on free atoms' orbitals, made orthogonal by Löwdin's method, and our own script averages over energy, so counts and shares are approximate.", "A shell's centre is the mean energy of the middle 80% of its filled states, over all its element's atoms, and its marks are the means around their 10% and 90% points. Its count includes its share of the bonds, so a formally empty shell has one too.", "Energies are from the Fermi level, and states are counted down to −12 eV, or −17 for Y 4d, Sn 5s and Sn 5p. A shell may have gaps between its marks, so its centre is a mean and needn't be a level. Weight in a distant band can pull a mark far out, and the centre too.", "Densities of states are of both spins, and are converged to about 5%, except beside narrow peaks and in dips. Those at the Fermi level are averaged over about 0.1 eV, so beside a steep edge they take in its tail.", "The rest of the states lies in shells that aren't named, such as most elements' outer s, or in no orbital, as between the atoms. Most metals' empty p shells aren't projected on, so their neighbours' counts and shares take in part of that weight.", "The d shell of Y is wide enough to take in part of the neighbours' states, so its weight in the filled states and at the Fermi level can be too high.", "These states are calculated without spin–orbit coupling, which would split Sn 5p."], "values": {"filled_shells": {"Y 4d": {"electrons_per_atom": 2.0, "centre_eV": -2.3, "lower_mark_eV": -6.0, "upper_mark_eV": -0.3}, "Rh 4d": {"electrons_per_atom": 8.5, "centre_eV": -2.25, "lower_mark_eV": -3.6, "upper_mark_eV": -1.0}, "Sn 5s": {"electrons_per_atom": 1.3, "centre_eV": -7.76, "lower_mark_eV": -9.2, "upper_mark_eV": -4.1}, "Sn 5p": {"electrons_per_atom": 2.8, "centre_eV": -2.77, "lower_mark_eV": -4.9, "upper_mark_eV": -0.4}}, "states_at_the_fermi_level_per_eV_per_atom": 0.59, "mean_states_per_eV_per_atom_in_ranges_from_the_fermi_level": {"−1.5 to 0 eV": 0.72, "−0.3 to 0 eV": 0.76, "0 to 0.3 eV": 0.45, "0 to 1.5 eV": 0.34}, "shares_at_the_fermi_level_percent": {"Y 4d": 33, "Sn 5p": 32, "Rh 4d": 27, "Sn 5s": 1, "the rest": 7}, "states_at_the_fermi_level_per_eV_per_atom_of_its_element": {"Y 4d": 0.58, "Rh 4d": 0.49, "Sn 5s": 0.014, "Sn 5p": 0.56}}, "structure": {"cell": {"a": 7.555, "c": 3.813}, "sites": [["Y", "3f", 0.4054, 0, 0], ["Rh", "1a", 0, 0, 0], ["Rh", "2d", "1/3", "2/3", 0.5], ["Sn", "3g", 0.7382, 0, 0.5]], "relaxed_in": "r²SCAN", "starting_structure": "a calculated one from the Materials Project"}, "ground_state": {"method": "r²SCAN", "program": "our DFT code", "energy_above_hull_meV_per_atom": 0, "magnetic_order": "none"}, "notes_on_the_results": {"notes": ["Within 1.5 eV of the Fermi level the density of states, per eV and atom and averaged over about 0.1 eV, is highest (0.90) at −0.95 eV. Within 1.5 eV of the Fermi level it is lowest (0.23) at +1.05 eV."]}, "run_times": {"this_property": ["Our DFT code, r²SCAN single point with density of states (9 atoms, 324 k-points, 1,700-point k-mesh for the density of states): 13 s on 16 vCPUs (AMD EPYC)."]}}